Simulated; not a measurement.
{"formula": "NaTlPaCl6", "space_group": "P-31c", "property": "band gap", "method": {"name": "HSE06, without phonons or spin–orbit coupling", "program": "dft", "known_error": "We have no test on such magnets, and in our tests on four magnetic dioxides of actinides HSE06 missed the measured gap by 0.3 eV on average."}, "notes": ["The least direct gap is taken within one spin.", "Spin–orbit coupling, which is left out, splits a partly filled f shell, and may change this gap markedly.", "The remaining notes are on the crystal's structure and ground state.", "Few compounds of Pa have been made, so a missing competing phase is likelier than usual.", "A partly filled 5f shell has several states in r²SCAN, and a calculation can end in one that is up to 0.1 eV per atom above the lowest, with another gap and another ranking of the magnetic orders.", "r²SCAN puts the filled 5f levels of protactinium too high and the empty ones too low, so the real gap may be much wider than r²SCAN's, as it was by 1.5 to 2 eV in our tests of three dioxides.", "r²SCAN+rVV10 can choose the wrong magnetic order, or give one to a crystal that really has none."], "caution": "The crystal's structure or ground state is in some doubt; see the notes after the results.", "values": {"band_gap_eV": 3.41, "gap_type": "indirect, but nearly direct", "valence_top_at": "Γ", "conduction_bottom_at": "H", "least_direct_gap_eV": 3.42, "least_direct_gap_at": "H", "band_gap_with_spin_orbit_eV": null}, "structure": {"cell": {"a": 7.104, "c": 13.039}, "sites": [["Na", "2c", "1/3", "2/3", 0.25], ["Tl", "2b", 0, 0, 0], ["Pa", "2d", "2/3", "1/3", 0.25], ["Cl", "12i", 0.0131, 0.3763, 0.6334]], "relaxed_in": "r²SCAN+rVV10", "starting_structure": "a calculated one from the Alexandria database"}, "ground_state": {"method": "r²SCAN+rVV10", "program": "dft", "energy_above_hull_meV_per_atom": 18, "band_gap_eV": 1.31, "band_gap_with_spin_orbit_eV": 1.02, "magnetic_order": "ferromagnetic", "kind_of_order_is_decided_in_this_method": false}, "notes_on_the_results": {"notes": ["Both edges belong to the majority spin.", "HSE06 with spin–orbit coupling isn't set up here for magnets. The change that the coupling makes in r²SCAN+rVV10 would leave a gap of 3.11 eV, but what it does to this partly filled shell there needn't hold in HSE06.", "The remaining notes are on the crystal's structure and ground state.", "The ground state's moments on protactinium are the spins alone, without the orbital moments that spin–orbit coupling brings. The real moments on protactinium, and their order, may be quite different, or they may vanish.", "The magnetic order is undecided, since the lowest states are too close to rank with confidence. The spins lie 7.1 Å or more apart and hardly couple, so they would be paramagnetic at all but the lowest temperatures."]}, "run_times": {"this_property": ["HSE06 single point with band energies (18 atoms, 18 k-points, bands at 3 k-points, spin-polarised): 4.3 min on 16 vCPUs (Intel Xeon).", "HSE06 single point with band energies (18 atoms, 18 k-points, bands at 3 k-points, spin-polarised): 3.0 min on 32 vCPUs (Intel Xeon).", "PBEsol+U single point, 2 runs (18 atoms, 2×2×2 k-mesh, spin-polarised): 18 to 20 s each on 4 vCPUs (Intel Xeon).", "PBEsol+U search for the lowest filling of the orbitals (18 atoms, 2×2×2 k-mesh, spin-polarised, light settings): 14 s on 4 vCPUs (Intel Xeon).", "Together these used 2.8 vCPU-hours."]}}